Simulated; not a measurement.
{"formula": "Ca5Au4Zn", "space_group": "P4/mmm", "property": "Mössbauer parameters", "of": {"nucleus": "197Au"}, "method": {"name": "r²SCAN", "program": "dft", "known_error": "Those of linear gold(I) were 11 to 38% too small, and those of square-planar gold(III) up to 1.9 mm/s off, most of all where the measured one is near zero."}, "notes": ["Spin–orbit coupling is left out, which can move the gradients at and beside Au. In our tests it moved some heavy elements' by next to nothing, and Bi's in Bi₂Se₃ by over half.", "The line was fitted to shifts from −1.47 to +2.45 mm/s, so one outside that range may be further off."], "structure": {"cell": {"a": 3.622, "c": 18.001}, "sites": [["Ca", "1a", 0, 0, 0], ["Ca", "2g", 0, 0, 0.1988], ["Ca", "2g", 0, 0, 0.3968], ["Au", "2h", 0.5, 0.5, 0.0992], ["Au", "2h", 0.5, 0.5, 0.2992], ["Zn", "1d", 0.5, 0.5, 0.5]], "relaxed_in": "r²SCAN", "starting_structure": "a calculated one from the Alexandria database"}, "values": {"sites": {"Au1": {"isomer_shift_mm_per_s": null, "quadrupole_splitting_mm_per_s": -0.13, "Vzz_1e21_V_per_m2": -1.21, "asymmetry": 0, "Vzz_axis": "along c"}, "Au2": {"isomer_shift_mm_per_s": null, "quadrupole_splitting_mm_per_s": -0.49, "Vzz_1e21_V_per_m2": -4.6, "asymmetry": 0, "Vzz_axis": "along c"}}}, "ground_state": {"method": "r²SCAN", "program": "dft", "energy_above_hull_meV_per_atom": 53, "magnetic_order": "none"}, "notes_on_the_results": {"notes": ["The parameters are for atoms at rest. Velocities are for the γ ray of 77.3 keV. The splitting has the sign of eQVzz, for the ground level's tabulated quadrupole moment Q of +547 mb (Stone, IAEA, INDC(NDS)-0833, 2021). A site's number counts its element's sites in the structure's order.", "At Au1 the isomer shift comes out as +6.50 mm/s.", "At Au2 the isomer shift comes out as +6.48 mm/s.", "By Löwdin's projections in the DFT code, Au1's d orbitals hold 9.71 electrons, and dxy + dx²−y² − (dxz + dyz)/2 − dz² is 0.00, with z along the axis of Vzz; Au2's d orbitals hold 9.71 electrons, and dxy + dx²−y² − (dxz + dyz)/2 − dz² is 0.00, with z along the axis of Vzz. These counts move charge from anions to cations, so they compare only between sites with like neighbours, and to about 0.03 electron. A positive imbalance makes Vzz more positive, but uneven p orbitals, which aren't counted, often outweigh it.", "The isomer shift is against a source in Pt, from the density at the nucleus by a straight line that is fitted to the measured shifts of 12 sites. It misses those by nearly a fifth of their range, so the shift isn't given as a value."]}, "run_times": {"this_property": ["r²SCAN single point with electric field gradients (10 atoms, 1,734 k-points): 2.8 min on 4 vCPUs (Intel Xeon).", "r²SCAN single point with electric field gradients on a coarser k-mesh as a check (10 atoms, 784 k-points): 88 s on 4 vCPUs (Intel Xeon).", "r²SCAN single point (10 atoms, 392 k-points): 27 s on 4 vCPUs (AMD EPYC).", "Together these used 19 vCPU-minutes."]}}